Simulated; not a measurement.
{"formula": "CoNiSi", "space_group": "Pnma", "property": "phonon spectrum", "method": {"name": "harmonic phonons by finite displacements in r²SCAN", "program": "The DFT code for the forces and phonopy 4.13 for the interpolation, with our own scripts for the force constants and sums", "known_error": "In our tests on crystals that r²SCAN makes magnetic metals, the highest optical frequency at Γ, without any longitudinal shift, was typically 4% from the measured one and at worst 19% (12 crystals), but it gave a stable ferromagnet (hcp Co) a large imaginary mode in two programs."}, "notes": ["The force constants are from frozen waves at 10 distinct wavevectors, on a superlattice that is at least 12 Å across.", "The k-mesh stands for a supercell 44 Å across, and not the 48 or more that we aim at in a metal, to keep within our limits on one calculation's memory and time.", "Its magnetic state has less symmetry than its space group, as has any distortion that comes with it, which can split modes, and where it makes two kinds of one named point, the softer is listed.", "The electrons are smeared by 0.15 eV, which weakens any anomaly that comes from the Fermi surface.", "The sums over the modes are given whether or not the crystal survives to each temperature, and leave out anharmonicity, thermal expansion, the electrons' part and the spins' part.", "The k-points can move a metal's low modes far: in our tests a denser mesh raised one by half in one metal, and made a large imaginary one real in another.", "The spectrum is that of this magnetic state, and weak moments that the real metal lacks could hide an instability.", "An instability that the Fermi surface causes between the calculated wavevectors could be missed, as could a weak one to a uniform strain.", "The Debye temperature is that of a Debye spectrum with the same mean frequency, and can lie far from the usual one, which rests on the sound waves.", "The dispersion's lines are in the reciprocal axes of the conventional cell, and run from Γ up to the wave that doubles the primitive cell. A point with * is interpolated, which is least sure for the lowest branches, and can make a real mode imaginary. The moments make some equivalent directions unlike. Each line is only one of those, and its indices don't say which.", "Wavevectors q are in the reciprocal axes of the conventional cell.", "The remaining notes are on the crystal's structure and ground state.", "r²SCAN puts the magnetic metals Cr, Fe and Co too low in energy beside many of their compounds, so one that has been made can seem unstable, most of all where that element is among its competing phases.", "r²SCAN can give a metal moments that are too large, or that the real one lacks, and can choose the wrong order."], "caution": "The crystal's structure or ground state is in some doubt; see the notes after the results.", "values": {"has_imaginary_modes": false, "highest_frequency_cm-1": 413, "optical_frequencies_at_gamma_cm-1": [121, 137, 140, 154, 164, 174, 186, 192, 197, 202, 207, 208, 220, 231, 233, 236, 239, 248, 255, 279, 283, 285, 287, 309, 314, 373, 384, 386, 386, 400, 400, 407, 413], "frequencies_at_zone_boundary_cm-1": {"q = (0, 0, 1/2)": [74, 74, 84, 84, 150, 150, 176, 176, 186, 186, 192, 192, 200, 200, 204, 204, 217, 217, 234, 234, 241, 241, 276, 276, 295, 295, 315, 315, 372, 372, 386, 386, 400, 400, 410, 410], "q = (1/2, 0, 0)": [88, 88, 120, 120, 125, 125, 162, 162, 172, 172, 188, 188, 201, 201, 215, 215, 224, 224, 250, 250, 257, 257, 265, 265, 304, 304, 310, 310, 384, 384, 392, 392, 401, 401, 407, 407], "q = (1/2, 0, 1/2)": [94, 94, 125, 125, 151, 151, 159, 159, 160, 160, 187, 187, 199, 199, 221, 221, 226, 226, 249, 249, 250, 250, 256, 256, 302, 302, 309, 309, 386, 386, 387, 387, 401, 401, 406, 406], "q = (1/2, 1/2, 0)": [110, 110, 113, 113, 158, 158, 165, 165, 183, 183, 184, 184, 213, 213, 215, 215, 229, 229, 231, 231, 265, 265, 267, 267, 305, 305, 306, 306, 388, 388, 390, 390, 407, 407, 407, 407], "q = (1/2, 1/2, 1/2)": [113, 113, 117, 117, 157, 157, 159, 159, 190, 190, 193, 193, 205, 205, 212, 212, 231, 231, 234, 234, 259, 259, 262, 262, 304, 304, 307, 307, 386, 386, 389, 389, 406, 406, 411, 411], "q = (0, 1/2, 0)": [140, 140, 157, 157, 159, 159, 162, 162, 170, 170, 180, 180, 190, 190, 191, 191, 217, 217, 242, 242, 252, 252, 279, 279, 292, 292, 310, 310, 388, 388, 388, 388, 405, 405, 411, 411], "q = (0, 1/2, 1/2)": [142, 148, 154, 157, 164, 165, 165, 171, 178, 180, 180, 181, 187, 188, 200, 207, 207, 212, 239, 240, 246, 246, 270, 274, 294, 294, 309, 310, 386, 389, 390, 390, 404, 405, 410, 411]}, "dispersion_cm-1": {"(ζ, 0, 0)": {"ζ = 0": [0, 0, 0, 121, 137, 140, 154, 164, 174, 186, 192, 197, 202, 207, 208, 220, 231, 233, 236, 239, 248, 255, 279, 283, 285, 287, 309, 314, 373, 384, 386, 387, 400, 400, 407, 413], "ζ = 1/4*": [54, 65, 88, 125, 126, 141, 154, 170, 175, 180, 183, 195, 196, 197, 197, 216, 230, 245, 247, 250, 250, 256, 265, 280, 291, 296, 310, 313, 378, 384, 388, 391, 400, 401, 406, 411], "ζ = 1/2": [88, 88, 120, 120, 125, 125, 162, 162, 172, 172, 188, 188, 201, 201, 215, 215, 224, 224, 250, 250, 257, 257, 265, 265, 304, 304, 310, 310, 384, 384, 392, 392, 401, 401, 407, 407]}, "(0, ζ, 0)": {"ζ = 0": [0, 0, 0, 121, 137, 140, 154, 164, 174, 186, 192, 197, 202, 207, 208, 220, 231, 233, 236, 239, 248, 255, 279, 283, 285, 287, 309, 314, 373, 384, 386, 387, 400, 400, 407, 413], "ζ = 1/4*": [81, 85, 134, 144, 146, 151, 158, 162, 169, 180, 187, 187, 192, 196, 200, 211, 221, 223, 227, 249, 251, 261, 273, 284, 287, 294, 308, 312, 378, 383, 388, 388, 406, 407, 407, 409], "ζ = 1/2": [140, 140, 157, 157, 159, 159, 162, 162, 170, 170, 180, 180, 190, 190, 191, 191, 217, 217, 242, 242, 252, 252, 279, 279, 292, 292, 310, 310, 388, 388, 388, 388, 405, 405, 411, 411]}, "(0, 0, ζ)": {"ζ = 0": [0, 0, 0, 121, 137, 140, 154, 164, 174, 186, 192, 197, 202, 207, 208, 220, 231, 233, 236, 239, 248, 255, 279, 283, 285, 287, 309, 314, 373, 384, 386, 387, 400, 400, 407, 413], "ζ = 1/4*": [38, 44, 79, 106, 118, 151, 168, 176, 180, 187, 189, 196, 197, 206, 206, 222, 223, 225, 232, 235, 245, 250, 275, 279, 286, 299, 310, 315, 372, 379, 385, 387, 400, 400, 408, 412], "ζ = 1/2": [74, 74, 84, 84, 150, 150, 176, 176, 186, 186, 192, 192, 200, 200, 204, 204, 217, 217, 234, 234, 241, 241, 276, 276, 295, 295, 315, 315, 372, 372, 386, 386, 400, 400, 410, 410]}}, "density_of_states": {"bin_width_cm-1": 25, "percent_of_modes": [0, 0, 1, 3, 4, 6, 9, 13, 11, 11, 6, 6, 7, 0, 0, 11, 11]}, "mean_frequency_cm-1": 249, "mean_frequency_by_element_cm-1": {"Co": 212, "Ni": 215, "Si": 321}, "debye_temperature_of_the_mean_frequency_K": 478, "widest_gap_cm-1": 55, "branch_groups": [{"branches": 28, "range_cm-1": [0, 316], "kinetic_energy_percent": {"Co": 41, "Ni": 39, "Si": 20}}, {"branches": 4, "range_cm-1": [371, 393], "kinetic_energy_percent": {"Si": 80, "Ni": 15}}, {"branches": 4, "range_cm-1": [400, 413], "kinetic_energy_percent": {"Si": 80, "Ni": 11}}], "zero_point_energy_meV_per_atom": 46.4, "vibrational_free_energy_meV_per_atom": {"50 K": 46, "100 K": 45, "200 K": 34, "298 K": 13, "600 K": -90, "1000 K": -284}, "vibrational_entropy_J_per_K_mol_atoms": {"50 K": 1.0, "100 K": 5.4, "200 K": 15.8, "298 K": 24.0, "600 K": 40.2, "1000 K": 52.7}, "isochoric_heat_capacity_J_per_K_mol_atoms": {"50 K": 2.9, "100 K": 10.5, "200 K": 19.0, "298 K": 21.9, "600 K": 24.1, "1000 K": 24.6}, "isochoric_specific_heat_at_298_K_J_per_g_K": 0.45, "mean_on_site_force_constant_N_per_m": {"Co": 171, "Ni": 182, "Si": 185}, "rms_displacement_along_one_axis_at_298_K_Å": {"Co": 0.066, "Ni": 0.068, "Si": 0.071}, "rms_displacement_along_one_axis_at_0_K_Å": {"Co": 0.039, "Ni": 0.039, "Si": 0.047}, "rms_displacement_by_axis_at_298_K_Å": {"Co": {"a": 0.061, "b": 0.067, "c": 0.07}, "Ni": {"a": 0.076, "b": 0.064, "c": 0.063}, "Si": {"a": 0.08, "b": 0.061, "c": 0.069}}}, "structure": {"cell": {"a": 4.907, "b": 3.7, "c": 7.031}, "sites": [["Co", "4c", 0.0405, 0.25, 0.2119], ["Ni", "4c", 0.1727, 0.25, 0.561], ["Si", "4c", 0.2077, 0.25, 0.8875]], "relaxed_in": "r²SCAN", "starting_structure": "a calculated one from the Materials Project"}, "ground_state": {"method": "r²SCAN", "program": "dft", "energy_above_hull_meV_per_atom": 6, "magnetic_order": "antiferromagnetic", "kind_of_order_is_decided_in_this_method": false}, "notes_on_the_results": {"notes": ["The zone's boundary is listed only where a wave doubles the cell. The softest mode there has 43% of its kinetic energy on Ni, 39% on Co and 18% on Si, and moves the atoms mostly along a.", "The forces are those of its calculated antiferromagnetic order at 0 K.", "The remaining notes are on the crystal's structure and ground state.", "The magnetic order is undecided, since the lowest states are too close to rank with confidence."]}, "run_times": {"this_property": ["r²SCAN single point, 118 runs (spin-polarised): from 47 s (24 atoms, 288 k-points) to 28 min (96 atoms, 72 k-points) on 16 vCPUs, summing to 12 h.", "phonopy, phonon spectrum and thermal properties from given force constants (12 atoms): 3 s on 4 vCPUs (AMD EPYC).", "phonopy, phonon density of states from given force constants (12 atoms): 2 s on 4 vCPUs (AMD EPYC).", "phonopy, phonon dispersion from given force constants (12 atoms): 2 s on 4 vCPUs (AMD EPYC).", "Together these used 190 vCPU-hours."]}}